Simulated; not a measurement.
{"formula": "Sr3AuZn3", "space_group": "C2/m", "property": "Bader charges", "method": {"name": "r²SCAN, with Bader's analysis of the density", "program": "our DFT code", "known_error": "In our tests on over 100 crystals, our DFT code's and VASP's mean charges of an element differed by 0.01 e in the median, and by about 0.3 e at most, in perchlorates, where our DFT code's match a calculation with all the electrons."}, "notes": ["Sites are numbered by element in the order of the structure's list, and are given only where an element's atoms differ by 0.05 e or more.", "A Bader charge is not an oxidation state: in a salt it's usually smaller, and in an alloy it also counts how the atoms share the space.", "Our own script averages the atoms' charges, and gives any maximum of the density on a bond between two like atoms of a non-metal or metalloid to those atoms.", "Electrons between the atoms, as in an electride, count as an atom's unless the density has a maximum there.", "The values leave out spin–orbit coupling."], "structure": {"cell": {"a": 11.672, "b": 4.51, "c": 16.116, "beta": 109.71}, "sites": [["Sr", "4i", 0.0418, 0, 0.2703], ["Sr", "4i", 0.1777, 0, 0.5758], ["Sr", "4i", 0.3177, 0, 0.9002], ["Au", "4i", 0.3991, 0, 0.1247], ["Zn", "4i", 0.0527, 0, 0.9424], ["Zn", "4i", 0.3381, 0, 0.2701], ["Zn", "4i", 0.4792, 0, 0.5771]], "relaxed_in": "r²SCAN", "starting_structure": "a calculated one from the Alexandria database"}, "values": {"mean_charges_e": {"Sr": 1.3, "Au": -1.38, "Zn": -0.84}, "charges_of_unlike_sites_e": {"Sr1": 1.28, "Sr2": 1.22, "Sr3": 1.38, "Zn1": -0.33, "Zn2": -0.93, "Zn3": -1.25}, "mean_basin_volumes_Å3": {"Sr": 22.8, "Au": 34.8, "Zn": 32.2}}, "ground_state": {"method": "r²SCAN", "program": "our DFT code", "energy_above_hull_meV_per_atom": 30, "magnetic_order": "none"}, "run_times": {"this_property": ["Our DFT code, r²SCAN single point with Bader charges (14 atoms, 225 k-points): 21 s on 16 vCPUs (AMD EPYC)."]}}